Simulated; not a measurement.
{"formula": "CsMn2SnBr8", "space_group": "P-3", "property": "Mössbauer parameters", "of": {"nucleus": "119Sn"}, "method": {"name": "r²SCAN+rVV10", "program": "dft", "known_error": "In our tests its isomer shifts missed 27 measured ones by 0.12 mm/s on average, and its splittings were typically a quarter off, and too large for tin(II)."}, "notes": ["The parameters are for atoms at rest. Velocities are for the γ ray of 23.87 keV. They are calculated without the U, on the structure and in the magnetic order that r²SCAN+U+rVV10 gave. The splitting has the sign of eQVzz, for the excited level's tabulated quadrupole moment Q of −132 mb (Stone, IAEA, INDC(NDS)-0833, 2021).", "The hyperfine field rests on the calculated magnetic order, leaves out its orbital and dipolar parts, and isn't given as a value. At Sb in Pd₂MnSb it was 15% too large (Phys. Rev. C 13, OSTI 7362589).", "The isomer shift is against CaSnO₃ or SnO₂, from the density at the nucleus by a straight line that is fitted to the measured shifts of 27 sites. How well it ranks similar crystals hasn't been tested.", "Spin–orbit coupling is left out, which can move the gradients at and beside Sn. In our tests it moved some heavy elements' by next to nothing, and Bi's in Bi₂Se₃ by over half.", "The gradients are those of the magnetic state, whose order, uneven filling of the orbitals or slight distortion can give a site a gradient or an asymmetry that the structure's symmetry forbids.", "The remaining notes are on the crystal's structure and ground state.", "In our tests on five chlorides and bromides, the gap in r²SCAN with a U was up to 1.5 eV too narrow.", "r²SCAN+U+rVV10 can choose the wrong magnetic order, or give one to a crystal that really has none."], "caution": "The crystal's structure or ground state is in some doubt; see the notes after the results.", "values": {"sites": {"Sn": {"isomer_shift_mm_per_s": 2.96, "quadrupole_splitting_mm_per_s": 0.05, "Vzz_1e21_V_per_m2": -0.59, "asymmetry": 0, "Vzz_axis": "along c", "contact_hyperfine_field_T": null}}}, "structure": {"cell": {"a": 6.807, "c": 9.727}, "sites": [["Cs", "1a", 0, 0, 0], ["Mn", "2d", "1/3", "2/3", 0.2522], ["Sn", "1b", 0, 0, 0.5], ["Br", "2d", "1/3", "2/3", 0.0024], ["Br", "6g", 0.025, 0.3407, 0.6696]], "relaxed_in": "r²SCAN+U+rVV10 (U = 1.7 eV on Mn)", "starting_structure": "a calculated one from the Alexandria database"}, "ground_state": {"method": "r²SCAN+U+rVV10", "program": "dft", "energy_above_hull_meV_per_atom": 111, "magnetic_order": "ferromagnetic"}, "notes_on_the_results": {"notes": ["At Sn the calculation gives a contact hyperfine field of −517.4 T, counted as positive along the crystal's net spin moment.", "By Löwdin's projections, Sn's valence shell holds 1.63 s and 1.67 p electrons, of which the p orbital along the axis of Vzz holds 0.56 electrons, and the two across it 0.55 each on average. These counts move charge from anions to cations, so they compare only between sites with like neighbours, and to about 0.03 electron. In our tests an imbalance of under 0.2 electron followed the gradient poorly. In a few test crystals an s electron was worth about +3.6 mm/s of shift, and a p electron −0.4.", "The remaining notes are on the crystal's structure and ground state.", "The electrons with a U may settle in several states, and this is the lowest that a search found in this cell."]}, "run_times": {"this_property": ["r²SCAN+rVV10 single point (12 atoms, 24 k-points, spin-polarised): 56 s on 4 vCPUs (Intel Xeon).", "r²SCAN+rVV10 single point, 2 runs (12 atoms, 150 k-points, spin-polarised): 16 to 49 s each on 16 vCPUs.", "r²SCAN+rVV10 single point with electric field gradients (12 atoms, 150 k-points, spin-polarised): 28 s on 16 vCPUs (Intel Xeon).", "Together these used 29 vCPU-minutes."]}}